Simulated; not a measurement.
{"material": "amorphous Si₀.₉Al₀.₁O₀.₄₃N₁.₀₁ on 4H-SiC", "family": "amorphous insulators on GaN and silicon carbide", "design": {"channel": "4H-SiC", "host": "Si", "guest": "Al", "share": 0.1, "nitrogen": 0.7}, "what": "one periodic stack of amorphous Si₀.₉Al₀.₁O₀.₄₃N₁.₀₁ and 4H-SiC(0001), with two interfaces", "formula": "Al5C120H24N57O24Si165", "method": "Quenched from the melt with the learned potential PET-MAD, and partly relaxed in r²SCAN with the channel's inner planes held. The barriers use this stack's line-up, HSE06 edges for the channel, and dielectric-dependent PBE0 edges for the vibrating glass. The channel is two mirrored halves, whose backs are capped with hydrogen and face each other across a gap.", "check_against_measurements": {"summary": "Barriers for holes were compared with 18 photoemission values from three groups, mostly of simple oxides on GaN. A change of insulator within one group's values was 0.63 eV off, against 1.03 eV for predicting no change, but among the metal oxides alone it was hardly better than predicting no change. Barriers for electrons failed the same check (1.6 eV off, no better than no change), and oxynitrides, the interface's own dipole and the other properties are unchecked.", "properties": {"barrier for holes": {"bar": "missed, with an error in a change of 0.63 eV, where 0.5 was allowed and predicting no change gives 1.03", "least_change_taken_as_resolved": "0.65 eV"}}, "failed": {"barrier for electrons": "an error in a change of 1.63 eV, against a bar of 0.50 and 1.60 for predicting no change"}}, "known_limit": "Against 12 measured cases on GaN and SiC, ten of this method's conduction edges were within about 0.8 eV, as often high as low. MgO's was about 3 eV too low, and that of an oxide of Al and Ti 1.5 eV too high. So a change in the barrier for electrons between insulators was no better than predicting none.", "caveats": ["By our own rule, a cell is partly crystallised if its cations' strongest Bragg peak is over half a perfect crystal's. Glassy ones have 0.15 to 0.4 of it, and some lie between.", "The hybrid's gaps of these glasses can miss those of real films by about 2 eV either way. Silica's is 9.9 eV against a measured 8.9 (Afanas'ev and Stesmans, 2000), and MgO's barriers on GaN are 2.3 eV for holes and 0.1 for electrons, against a measured 1.2 and 2.8 (Supardan and colleagues, 2019)."], "quench_ps": 13.8, "partly_crystallised": false, "strongest_bragg_peak_of_the_cations": 0.183, "barriers_ev": {"electrons": 1.346, "holes": 1.044}, "r2scan_gap_at_one_k_point_ev": 2.519, "largest_force_left_ev_angstrom": 0.092, "structure_from_learned_potential": {"lattice_angstrom": [[9.228, 5.328, 0.0], [-9.228, 5.328, 0.0], [0.0, 0.0, 44.727]], "sites_fractional": [["Si", 0.0001, 0.5024, 0.6133], ["Si", 0.1683, 0.835, 0.6146], ["Si", 0.9924, 0.9938, 0.6111], ["Si", 0.148, 0.322, 0.6134], ["Si", 0.3324, 0.6726, 0.6136], ["Si", 0.3229, 0.1723, 0.6138], ["Si", 0.5015, 0.5014, 0.6126], ["Si", 0.6672, 0.8333, 0.6118], ["Si", 0.4995, 0.0054, 0.6122], ["Si", 0.661, 0.3327, 0.6129], ["Si", 0.8375, 0.6663, 0.613], ["Si", 0.8244, 0.1722, 0.6144], ["C", 0.1665, 0.6691, 0.5987], ["C", 0.3301, 0.0048, 0.6], ["C", 0.1575, 0.1631, 0.5975], ["C", 0.328, 0.4977, 0.6021], ["C", 0.5003, 0.8358, 0.5986], ["C", 0.4947, 0.3335, 0.5991], ["C", 0.6675, 0.6663, 0.5985], ["C", 0.8288, 0.0034, 0.5992], ["C", 0.6617, 0.1686, 0.5981], ["C", 0.8303, 0.498, 0.5988], ["C", 0.0003, 0.8311, 0.5985], ["C", 0.9927, 0.3342, 0.5982], ["Si", 0.1666, 0.6671, 0.5567], ["Si", 0.3322, 0.0008, 0.5571], ["Si", 0.1651, 0.1659, 0.5561], ["Si", 0.332, 0.4995, 0.5575], ["Si", 0.5001, 0.834, 0.5564], ["Si", 0.499, 0.3331, 0.5565], ["Si", 0.6669, 0.6662, 0.5563], ["Si", 0.8325, 0.0015, 0.5566], ["Si", 0.6662, 0.1673, 0.5563], ["Si", 0.8329, 0.4994, 0.5567], ["Si", 0.0005, 0.8324, 0.5565], ["Si", 0.9984, 0.3332, 0.5565], ["C", 0.1667, 0.5, 0.5424], ["C", 0.3333, 0.8333, 0.5424], ["C", 0.1667, 1.0, 0.5424], ["C", 0.3333, 0.3333, 0.5424], ["C", 0.5, 0.6667, 0.5424], ["C", 0.5, 0.1667, 0.5424], ["C", 0.6667, 0.5, 0.5424], ["C", 0.8333, 0.8333, 0.5424], ["C", 0.6667, 1.0, 0.5424], ["C", 0.8333, 0.3333, 0.5424], ["C", 0.0, 0.6667, 0.5424], ["C", 0.0, 0.1667, 0.5424], ["Si", 0.1667, 0.5, 0.5001], ["Si", 0.3333, 0.8333, 0.5001], ["Si", 0.1667, 1.0, 0.5001], ["Si", 0.3333, 0.3333, 0.5001], ["Si", 0.5, 0.6667, 0.5001], ["Si", 0.5, 0.1667, 0.5001], ["Si", 0.6667, 0.5, 0.5001], ["Si", 0.8333, 0.8333, 0.5001], ["Si", 0.6667, 1.0, 0.5001], ["Si", 0.8333, 0.3333, 0.5001], ["Si", 0.0, 0.6667, 0.5001], ["Si", 0.0, 0.1667, 0.5001], ["C", 0.1667, 0.6667, 0.486], ["C", 0.3333, 0.0, 0.486], ["C", 0.1667, 0.1667, 0.486], ["C", 0.3333, 0.5, 0.486], ["C", 0.5, 0.8333, 0.486], ["C", 0.5, 0.3333, 0.486], ["C", 0.6667, 0.6667, 0.486], ["C", 0.8333, 0.0, 0.486], ["C", 0.6667, 0.1667, 0.486], ["C", 0.8333, 0.5, 0.486], ["C", 0.0, 0.8333, 0.486], ["C", 0.0, 0.3333, 0.486], ["Si", 0.1667, 0.6667, 0.4438], ["Si", 0.3333, 0.0, 0.4438], ["Si", 0.1667, 0.1667, 0.4438], ["Si", 0.3333, 0.5, 0.4438], ["Si", 0.5, 0.8333, 0.4438], ["Si", 0.5, 0.3333, 0.4438], ["Si", 0.6667, 0.6667, 0.4438], ["Si", 0.8333, 0.0, 0.4438], ["Si", 0.6667, 0.1667, 0.4438], ["Si", 0.8333, 0.5, 0.4438], ["Si", 0.0, 0.8333, 0.4438], ["Si", 0.0, 0.3333, 0.4438], ["C", 1.0, 0.5, 0.4299], ["C", 0.1667, 0.8333, 0.4299], ["C", 0.0, 0.0, 0.4299], ["C", 0.1667, 0.3333, 0.4299], ["C", 0.3333, 0.6667, 0.4299], ["C", 0.3333, 0.1667, 0.4299], ["C", 0.5, 0.5, 0.4299], ["C", 0.6667, 0.8333, 0.4299], ["C", 0.5, 1.0, 0.4299], ["C", 0.6667, 0.3333, 0.4299], ["C", 0.8333, 0.6667, 0.4299], ["C", 0.8333, 0.1667, 0.4299], ["Si", 1.0, 0.5, 0.3875], ["Si", 0.1667, 0.8333, 0.3875], ["Si", 0.0, 0.0, 0.3875], ["Si", 0.1667, 0.3333, 0.3875], ["Si", 0.3333, 0.6667, 0.3875], ["Si", 0.3333, 0.1667, 0.3875], ["Si", 0.5, 0.5, 0.3875], ["Si", 0.6667, 0.8333, 0.3875], ["Si", 0.5, 1.0, 0.3875], ["Si", 0.6667, 0.3333, 0.3875], ["Si", 0.8333, 0.6667, 0.3875], ["Si", 0.8333, 0.1667, 0.3875], ["C", 0.1667, 0.6667, 0.3734], ["C", 0.3333, 0.0, 0.3734], ["C", 0.1667, 0.1667, 0.3734], ["C", 0.3333, 0.5, 0.3734], ["C", 0.5, 0.8333, 0.3734], ["C", 0.5, 0.3333, 0.3734], ["C", 0.6667, 0.6667, 0.3734], ["C", 0.8333, 0.0, 0.3734], ["C", 0.6667, 0.1667, 0.3734], ["C", 0.8333, 0.5, 0.3734], ["C", 0.0, 0.8333, 0.3734], ["C", 0.0, 0.3333, 0.3734], ["H", 0.1667, 0.6667, 0.3495], ["H", 0.3333, 0.0, 0.3495], ["H", 0.1667, 0.1667, 0.3495], ["H", 0.3333, 0.5, 0.3495], ["H", 0.5, 0.8333, 0.3495], ["H", 0.5, 0.3333, 0.3495], ["H", 0.6667, 0.6667, 0.3495], ["H", 0.8333, 0.0, 0.3495], ["H", 0.6667, 0.1667, 0.3495], ["H", 0.8333, 0.5, 0.3495], ["H", 0.0, 0.8333, 0.3495], ["H", 0.0, 0.3333, 0.3495], ["Si", 0.0065, 0.5044, 0.0019], ["Si", 0.1724, 0.8393, 0.0014], ["Si", 0.0094, 0.0084, 0.0006], ["Si", 0.1727, 0.3392, 0.0021], ["Si", 0.3363, 0.668, 0.9994], ["Si", 0.3382, 0.1719, 0.0006], ["Si", 0.5136, 0.5096, 0.9941], ["Si", 0.6765, 0.8355, 0.9971], ["Si", 0.5118, 0.0127, 0.9997], ["Si", 0.681, 0.3424, 0.0013], ["Si", 0.8447, 0.6773, 0.998], ["Si", 0.8415, 0.1715, 0.0019], ["C", 0.1732, 0.6725, 0.0146], ["C", 0.3401, 0.0053, 0.0138], ["C", 0.172, 0.1719, 0.0152], ["C", 0.3445, 0.5055, 0.013], ["C", 0.5068, 0.8375, 0.011], ["C", 0.5085, 0.3404, 0.0115], ["C", 0.6738, 0.67, 0.0121], ["C", 0.8393, 0.0023, 0.0137], ["C", 0.6764, 0.174, 0.016], ["C", 0.843, 0.5116, 0.0142], ["C", 0.0061, 0.8406, 0.0143], ["C", 0.0057, 0.338, 0.0158], ["Si", 0.1679, 0.6677, 0.0566], ["Si", 0.3347, 0.001, 0.0563], ["Si", 0.1669, 0.1671, 0.057], ["Si", 0.3366, 0.5013, 0.0557], ["Si", 0.5014, 0.8338, 0.0551], ["Si", 0.5014, 0.3355, 0.0553], ["Si", 0.6673, 0.6667, 0.0551], ["Si", 0.834, 0.9997, 0.0562], ["Si", 0.6681, 0.1678, 0.057], ["Si", 0.8349, 0.5025, 0.0564], ["Si", 0.0001, 0.8343, 0.0565], ["Si", 0.0006, 0.3339, 0.0572], ["C", 0.1667, 0.5, 0.0702], ["C", 0.3333, 0.8333, 0.0702], ["C", 0.1667, 1.0, 0.0702], ["C", 0.3333, 0.3333, 0.0702], ["C", 0.5, 0.6667, 0.0702], ["C", 0.5, 0.1667, 0.0702], ["C", 0.6667, 0.5, 0.0702], ["C", 0.8333, 0.8333, 0.0702], ["C", 0.6667, 1.0, 0.0702], ["C", 0.8333, 0.3333, 0.0702], ["C", 0.0, 0.6667, 0.0702], ["C", 0.0, 0.1667, 0.0702], ["Si", 0.1667, 0.5, 0.1126], ["Si", 0.3333, 0.8333, 0.1126], ["Si", 0.1667, 1.0, 0.1126], ["Si", 0.3333, 0.3333, 0.1126], ["Si", 0.5, 0.6667, 0.1126], ["Si", 0.5, 0.1667, 0.1126], ["Si", 0.6667, 0.5, 0.1126], ["Si", 0.8333, 0.8333, 0.1126], ["Si", 0.6667, 1.0, 0.1126], ["Si", 0.8333, 0.3333, 0.1126], ["Si", 0.0, 0.6667, 0.1126], ["Si", 0.0, 0.1667, 0.1126], ["C", 0.1667, 0.6667, 0.1267], ["C", 0.3333, 0.0, 0.1267], ["C", 0.1667, 0.1667, 0.1267], ["C", 0.3333, 0.5, 0.1267], ["C", 0.5, 0.8333, 0.1267], ["C", 0.5, 0.3333, 0.1267], ["C", 0.6667, 0.6667, 0.1267], ["C", 0.8333, 0.0, 0.1267], ["C", 0.6667, 0.1667, 0.1267], ["C", 0.8333, 0.5, 0.1267], ["C", 0.0, 0.8333, 0.1267], ["C", 0.0, 0.3333, 0.1267], ["Si", 0.1667, 0.6667, 0.1689], ["Si", 0.3333, 0.0, 0.1689], ["Si", 0.1667, 0.1667, 0.1689], ["Si", 0.3333, 0.5, 0.1689], ["Si", 0.5, 0.8333, 0.1689], ["Si", 0.5, 0.3333, 0.1689], ["Si", 0.6667, 0.6667, 0.1689], ["Si", 0.8333, 0.0, 0.1689], ["Si", 0.6667, 0.1667, 0.1689], ["Si", 0.8333, 0.5, 0.1689], ["Si", 0.0, 0.8333, 0.1689], ["Si", 0.0, 0.3333, 0.1689], ["C", 1.0, 0.5, 0.1828], ["C", 0.1667, 0.8333, 0.1828], ["C", 0.0, 0.0, 0.1828], ["C", 0.1667, 0.3333, 0.1828], ["C", 0.3333, 0.6667, 0.1828], ["C", 0.3333, 0.1667, 0.1828], ["C", 0.5, 0.5, 0.1828], ["C", 0.6667, 0.8333, 0.1828], ["C", 0.5, 1.0, 0.1828], ["C", 0.6667, 0.3333, 0.1828], ["C", 0.8333, 0.6667, 0.1828], ["C", 0.8333, 0.1667, 0.1828], ["Si", 1.0, 0.5, 0.2252], ["Si", 0.1667, 0.8333, 0.2252], ["Si", 0.0, 0.0, 0.2252], ["Si", 0.1667, 0.3333, 0.2252], ["Si", 0.3333, 0.6667, 0.2252], ["Si", 0.3333, 0.1667, 0.2252], ["Si", 0.5, 0.5, 0.2252], ["Si", 0.6667, 0.8333, 0.2252], ["Si", 0.5, 1.0, 0.2252], ["Si", 0.6667, 0.3333, 0.2252], ["Si", 0.8333, 0.6667, 0.2252], ["Si", 0.8333, 0.1667, 0.2252], ["C", 0.1667, 0.6667, 0.2393], ["C", 0.3333, 0.0, 0.2393], ["C", 0.1667, 0.1667, 0.2393], ["C", 0.3333, 0.5, 0.2393], ["C", 0.5, 0.8333, 0.2393], ["C", 0.5, 0.3333, 0.2393], ["C", 0.6667, 0.6667, 0.2393], ["C", 0.8333, 0.0, 0.2393], ["C", 0.6667, 0.1667, 0.2393], ["C", 0.8333, 0.5, 0.2393], ["C", 0.0, 0.8333, 0.2393], ["C", 0.0, 0.3333, 0.2393], ["H", 0.1667, 0.6667, 0.2632], ["H", 0.3333, 0.0, 0.2632], ["H", 0.1667, 0.1667, 0.2632], ["H", 0.3333, 0.5, 0.2632], ["H", 0.5, 0.8333, 0.2632], ["H", 0.5, 0.3333, 0.2632], ["H", 0.6667, 0.6667, 0.2632], ["H", 0.8333, 0.0, 0.2632], ["H", 0.6667, 0.1667, 0.2632], ["H", 0.8333, 0.5, 0.2632], ["H", 0.0, 0.8333, 0.2632], ["H", 0.0, 0.3333, 0.2632], ["O", 0.0383, 0.181, 0.7928], ["Si", 0.2983, 0.1124, 0.8366], ["Si", 0.3916, 0.8448, 0.7768], ["N", 0.4266, 0.0242, 0.7636], ["O", 0.723, 0.3519, 0.9658], ["Si", 0.2011, 0.2937, 0.7786], ["O", 0.6826, 0.8173, 0.6485], ["Si", 0.2421, 0.8946, 0.8924], ["O", 0.7389, 0.3704, 0.7927], ["N", 0.6288, 0.8957, 0.8637], ["N", 0.8811, 0.123, 0.744], ["N", 0.65, 0.1856, 0.9147], ["N", 0.653, 0.2139, 0.8442], ["N", 0.096, 0.112, 0.704], ["N", 0.9961, 0.7486, 0.8512], ["N", 0.6046, 0.1634, 0.7078], ["Si", 0.2014, 0.4555, 0.7107], ["Si", 0.8417, 0.0127, 0.9478], ["N", 0.5082, 0.384, 0.8896], ["Al", 0.027, 0.6652, 0.6714], ["N", 0.8348, 0.1595, 0.963], ["Si", 0.4461, 0.7027, 0.7288], ["Si", 0.8123, 0.005, 0.8774], ["N", 0.8041, 0.2016, 0.6527], ["O", 0.3375, 0.9755, 0.9221], ["N", 0.3082, 0.0583, 0.8723], ["O", 0.8193, 0.0176, 0.6882], ["Al", 0.5813, 0.3238, 0.7187], ["N", 0.2577, 0.176, 0.7636], ["Si", 0.9839, 0.3045, 0.738], ["N", 0.1757, 0.3384, 0.7417], ["O", 0.7492, 0.8166, 0.8234], ["N", 0.1852, 0.8258, 0.6531], ["N", 0.4781, 0.5508, 0.8446], ["Si", 0.1139, 0.6361, 0.7438], ["Si", 0.9108, 0.0133, 0.7168], ["N", 0.015, 0.6698, 0.7161], ["N", 0.2574, 0.2681, 0.9145], ["Si", 0.2962, 0.4114, 0.8415], ["O", 0.9871, 0.5789, 0.8151], ["O", 0.5295, 0.7382, 0.6968], ["N", 0.3962, 0.2815, 0.7068], ["Si", 0.9256, 0.8002, 0.8809], ["N", 0.5026, 0.8608, 0.7463], ["O", 0.7752, 0.6499, 0.7507], ["N", 0.5434, 0.0626, 0.9638], ["Si", 0.5988, 0.5405, 0.7564], ["N", 0.3159, 0.4636, 0.6842], ["N", 0.8629, 0.7028, 0.9582], ["Si", 0.4669, 0.5994, 0.8081], ["N", 0.6136, 0.6108, 0.7904], ["N", 0.3005, 0.7682, 0.8821], ["O", 0.309, 0.1742, 0.9648], ["N", 0.8461, 0.6562, 0.6519], ["Si", 0.9741, 0.335, 0.665], ["N", 0.5251, 0.5115, 0.6538], ["Al", 0.9978, 0.3625, 0.8612], ["O", 0.831, 0.9025, 0.7706], ["N", 0.1898, 0.465, 0.8594], ["Si", 0.0275, 0.8409, 0.9449], ["O", 0.366, 0.9011, 0.7017], ["Si", 0.6952, 0.5053, 0.6652], ["Si", 0.8936, 0.5652, 0.849], ["Si", 0.1578, 0.4904, 0.9506], ["O", 0.8338, 0.0275, 0.913], ["N", 0.42, 0.6198, 0.9003], ["N", 0.6426, 0.3309, 0.6524], ["Si", 0.78, 0.1763, 0.8323], ["Si", 0.6391, 0.1726, 0.6685], ["O", 0.3031, 0.6365, 0.9632], ["Si", 0.3448, 0.1012, 0.7831], ["N", 0.8589, 0.8289, 0.7052], ["N", 0.1674, 0.3393, 0.9634], ["N", 0.0101, 0.5007, 0.6518], ["N", 0.4437, 0.2207, 0.8119], ["Si", 0.9124, 0.4329, 0.7933], ["O", 0.9268, 0.3252, 0.8178], ["Si", 0.1121, 0.1366, 0.665], ["Si", 0.4842, 0.798, 0.8892], ["Si", 0.6063, 0.5358, 0.8675], ["O", 0.0204, 0.4935, 0.9657], ["N", 0.8983, 0.4502, 0.8741], ["N", 0.2995, 0.4363, 0.8021], ["Si", 0.8513, 0.6692, 0.7178], ["N", 0.0193, 0.0228, 0.9576], ["Si", 0.3323, 0.2303, 0.8849], ["Si", 0.3535, 0.8648, 0.6659], ["N", 0.7122, 0.8409, 0.9584], ["Al", 0.4312, 0.4625, 0.919], ["O", 0.1547, 0.8425, 0.965], ["N", 0.7399, 0.0461, 0.8061], ["Al", 0.7094, 0.2994, 0.8817], ["N", 0.0627, 0.8413, 0.9077], ["O", 0.4816, 0.5793, 0.7412], ["N", 0.0866, 0.2748, 0.65], ["Si", 0.7861, 0.7594, 0.7919], ["N", 0.1945, 0.7452, 0.7766], ["N", 0.7064, 0.4941, 0.8422], ["Si", 0.487, 0.0018, 0.7276], ["O", 0.9207, 0.9429, 0.8702], ["N", 0.2905, 0.2023, 0.6512], ["Si", 0.7059, 0.6815, 0.9399], ["Si", 0.7078, 0.2069, 0.9506], ["N", 0.8725, 0.1686, 0.8624], ["O", 0.9408, 0.7667, 0.7931], ["Si", 0.4473, 0.6271, 0.6695], ["Si", 0.2417, 0.2142, 0.7271], ["N", 0.9854, 0.978, 0.6494], ["Si", 0.6352, 0.8786, 0.8247], ["N", 0.5452, 0.5359, 0.9545], ["N", 0.7115, 0.5078, 0.7022], ["N", 0.7411, 0.6744, 0.8969], ["Si", 0.8277, 0.8836, 0.6702], ["N", 0.4699, 0.7721, 0.8058], ["O", 0.5374, 0.8977, 0.9185], ["N", 0.2198, 0.974, 0.8105], ["N", 0.3645, 0.7085, 0.6518], ["N", 0.9902, 0.4467, 0.7594], ["Si", 0.1871, 0.2007, 0.9477], ["Si", 0.0861, 0.7882, 0.8086], ["Si", 0.6236, 0.3256, 0.8213], ["Si", 0.5028, 0.0231, 0.9273], ["N", 0.2557, 0.6204, 0.726], ["O", 0.1358, 0.4975, 0.9155], ["O", 0.5614, 0.3772, 0.7543], ["N", 0.5034, 0.0167, 0.651], ["Si", 0.2516, 0.5847, 0.8884], ["Si", 0.8721, 0.0649, 0.7805], ["N", 0.0182, 0.3629, 0.7023], ["Si", 0.3842, 0.3517, 0.6738], ["N", 0.2573, 0.2408, 0.8508]]}, "structure_after_r2scan": {"lattice_angstrom": [[9.228, 5.328, 0.0], [-9.228, 5.328, 0.0], [0.0, 0.0, 44.727]], "sites_fractional": [["Si", 0.999, 0.4985, 0.6132], ["Si", 0.167, 0.8312, 0.6143], ["Si", 0.9909, 0.9901, 0.611], ["Si", 0.1469, 0.3186, 0.6134], ["Si", 0.3313, 0.669, 0.6134], ["Si", 0.3211, 0.1684, 0.6136], ["Si", 0.4997, 0.4981, 0.6124], ["Si", 0.6661, 0.8299, 0.6117], ["Si", 0.4979, 0.0017, 0.612], ["Si", 0.659, 0.3287, 0.6127], ["Si", 0.8355, 0.6626, 0.6129], ["Si", 0.8231, 0.1681, 0.6142], ["C", 0.1651, 0.6657, 0.5986], ["C", 0.329, 0.0017, 0.5998], ["C", 0.1562, 0.1599, 0.5974], ["C", 0.3267, 0.4946, 0.6019], ["C", 0.4994, 0.8329, 0.5985], ["C", 0.4934, 0.3306, 0.599], ["C", 0.6658, 0.6632, 0.5985], ["C", 0.8278, 0.0003, 0.5991], ["C", 0.6605, 0.1654, 0.5979], ["C", 0.8292, 0.4948, 0.5988], ["C", 0.9988, 0.8278, 0.5985], ["C", 0.9916, 0.3309, 0.5981], ["Si", 0.1664, 0.6665, 0.5567], ["Si", 0.3319, 0.0004, 0.557], ["Si", 0.1646, 0.1652, 0.556], ["Si", 0.3317, 0.4988, 0.5574], ["Si", 0.5002, 0.8336, 0.5564], ["Si", 0.4987, 0.3326, 0.5565], ["Si", 0.6667, 0.6656, 0.5563], ["Si", 0.8323, 0.001, 0.5566], ["Si", 0.666, 0.1667, 0.5562], ["Si", 0.8327, 0.4988, 0.5567], ["Si", 0.0003, 0.8318, 0.5565], ["Si", 0.9982, 0.3327, 0.5564], ["C", 0.1667, 0.5, 0.5424], ["C", 0.3333, 0.8333, 0.5424], ["C", 0.1667, 1.0, 0.5424], ["C", 0.3333, 0.3333, 0.5424], ["C", 0.5, 0.6667, 0.5424], ["C", 0.5, 0.1667, 0.5424], ["C", 0.6667, 0.5, 0.5424], ["C", 0.8333, 0.8333, 0.5424], ["C", 0.6667, 1.0, 0.5424], ["C", 0.8333, 0.3333, 0.5424], ["C", 0.0, 0.6667, 0.5424], ["C", 0.0, 0.1667, 0.5424], ["Si", 0.1667, 0.5, 0.5001], ["Si", 0.3333, 0.8333, 0.5001], ["Si", 0.1667, 1.0, 0.5001], ["Si", 0.3333, 0.3333, 0.5001], ["Si", 0.5, 0.6667, 0.5001], ["Si", 0.5, 0.1667, 0.5001], ["Si", 0.6667, 0.5, 0.5001], ["Si", 0.8333, 0.8333, 0.5001], ["Si", 0.6667, 1.0, 0.5001], ["Si", 0.8333, 0.3333, 0.5001], ["Si", 0.0, 0.6667, 0.5001], ["Si", 0.0, 0.1667, 0.5001], ["C", 0.1667, 0.6667, 0.486], ["C", 0.3333, 0.0, 0.486], ["C", 0.1667, 0.1667, 0.486], ["C", 0.3333, 0.5, 0.486], ["C", 0.5, 0.8333, 0.486], ["C", 0.5, 0.3333, 0.486], ["C", 0.6667, 0.6667, 0.486], ["C", 0.8333, 0.0, 0.486], ["C", 0.6667, 0.1667, 0.486], ["C", 0.8333, 0.5, 0.486], ["C", 0.0, 0.8333, 0.486], ["C", 0.0, 0.3333, 0.486], ["Si", 0.1667, 0.6667, 0.4438], ["Si", 0.3333, 0.0, 0.4438], ["Si", 0.1667, 0.1667, 0.4438], ["Si", 0.3333, 0.5, 0.4438], ["Si", 0.5, 0.8333, 0.4438], ["Si", 0.5, 0.3333, 0.4438], ["Si", 0.6667, 0.6667, 0.4438], ["Si", 0.8333, 0.0, 0.4438], ["Si", 0.6667, 0.1667, 0.4438], ["Si", 0.8333, 0.5, 0.4438], ["Si", 0.0, 0.8333, 0.4438], ["Si", 0.0, 0.3333, 0.4438], ["C", 1.0, 0.5, 0.4299], ["C", 0.1667, 0.8333, 0.4299], ["C", 0.0, 0.0, 0.4299], ["C", 0.1667, 0.3333, 0.4299], ["C", 0.3333, 0.6667, 0.4299], ["C", 0.3333, 0.1667, 0.4299], ["C", 0.5, 0.5, 0.4299], ["C", 0.6667, 0.8333, 0.4299], ["C", 0.5, 1.0, 0.4299], ["C", 0.6667, 0.3333, 0.4299], ["C", 0.8333, 0.6667, 0.4299], ["C", 0.8333, 0.1667, 0.4299], ["Si", 1.0, 0.5, 0.3875], ["Si", 0.1667, 0.8333, 0.3875], ["Si", 0.0, 0.0, 0.3875], ["Si", 0.1667, 0.3333, 0.3875], ["Si", 0.3333, 0.6667, 0.3875], ["Si", 0.3333, 0.1667, 0.3875], ["Si", 0.5, 0.5, 0.3875], ["Si", 0.6667, 0.8333, 0.3875], ["Si", 0.5, 1.0, 0.3875], ["Si", 0.6667, 0.3333, 0.3875], ["Si", 0.8333, 0.6667, 0.3875], ["Si", 0.8333, 0.1667, 0.3875], ["C", 0.1667, 0.6667, 0.3734], ["C", 0.3333, 0.0, 0.3734], ["C", 0.1667, 0.1667, 0.3734], ["C", 0.3333, 0.5, 0.3734], ["C", 0.5, 0.8333, 0.3734], ["C", 0.5, 0.3333, 0.3734], ["C", 0.6667, 0.6667, 0.3734], ["C", 0.8333, 0.0, 0.3734], ["C", 0.6667, 0.1667, 0.3734], ["C", 0.8333, 0.5, 0.3734], ["C", 0.0, 0.8333, 0.3734], ["C", 0.0, 0.3333, 0.3734], ["H", 0.1667, 0.6667, 0.3495], ["H", 0.3333, 0.0, 0.3495], ["H", 0.1667, 0.1667, 0.3495], ["H", 0.3333, 0.5, 0.3495], ["H", 0.5, 0.8333, 0.3495], ["H", 0.5, 0.3333, 0.3495], ["H", 0.6667, 0.6667, 0.3495], ["H", 0.8333, 0.0, 0.3495], ["H", 0.6667, 0.1667, 0.3495], ["H", 0.8333, 0.5, 0.3495], ["H", 0.0, 0.8333, 0.3495], ["H", 0.0, 0.3333, 0.3495], ["Si", 0.0037, 0.5011, 0.0017], ["Si", 0.1696, 0.8362, 0.0015], ["Si", 0.0067, 0.0049, 0.0007], ["Si", 0.1705, 0.3368, 0.0021], ["Si", 0.3329, 0.6647, 0.9994], ["Si", 0.3356, 0.1692, 0.0006], ["Si", 0.5105, 0.506, 0.9943], ["Si", 0.6728, 0.8315, 0.9972], ["Si", 0.508, 0.0085, 0.9998], ["Si", 0.6775, 0.3382, 0.0012], ["Si", 0.8417, 0.6734, 0.9982], ["Si", 0.8388, 0.1682, 0.0017], ["C", 0.1704, 0.6699, 0.0146], ["C", 0.3374, 0.0027, 0.0138], ["C", 0.1697, 0.1694, 0.0152], ["C", 0.342, 0.503, 0.0131], ["C", 0.5037, 0.8342, 0.0111], ["C", 0.5061, 0.3373, 0.0116], ["C", 0.6714, 0.667, 0.0123], ["C", 0.8369, 0.9994, 0.0137], ["C", 0.6734, 0.1705, 0.0159], ["C", 0.8399, 0.5076, 0.014], ["C", 0.0036, 0.8376, 0.0144], ["C", 0.0032, 0.3351, 0.0157], ["Si", 0.1675, 0.6673, 0.0565], ["Si", 0.3342, 0.0005, 0.0562], ["Si", 0.1665, 0.1667, 0.0569], ["Si", 0.3362, 0.5008, 0.0557], ["Si", 0.5007, 0.8329, 0.0551], ["Si", 0.501, 0.3348, 0.0553], ["Si", 0.6668, 0.666, 0.0552], ["Si", 0.8336, 0.9992, 0.0562], ["Si", 0.6678, 0.1673, 0.0569], ["Si", 0.8345, 0.5019, 0.0563], ["Si", 0.9997, 0.8338, 0.0565], ["Si", 0.0001, 0.3334, 0.0571], ["C", 0.1667, 0.5, 0.0702], ["C", 0.3333, 0.8333, 0.0702], ["C", 0.1667, 1.0, 0.0702], ["C", 0.3333, 0.3333, 0.0702], ["C", 0.5, 0.6667, 0.0702], ["C", 0.5, 0.1667, 0.0702], ["C", 0.6667, 0.5, 0.0702], ["C", 0.8333, 0.8333, 0.0702], ["C", 0.6667, 1.0, 0.0702], ["C", 0.8333, 0.3333, 0.0702], ["C", 0.0, 0.6667, 0.0702], ["C", 0.0, 0.1667, 0.0702], ["Si", 0.1667, 0.5, 0.1126], ["Si", 0.3333, 0.8333, 0.1126], ["Si", 0.1667, 1.0, 0.1126], ["Si", 0.3333, 0.3333, 0.1126], ["Si", 0.5, 0.6667, 0.1126], ["Si", 0.5, 0.1667, 0.1126], ["Si", 0.6667, 0.5, 0.1126], ["Si", 0.8333, 0.8333, 0.1126], ["Si", 0.6667, 1.0, 0.1126], ["Si", 0.8333, 0.3333, 0.1126], ["Si", 0.0, 0.6667, 0.1126], ["Si", 0.0, 0.1667, 0.1126], ["C", 0.1667, 0.6667, 0.1267], ["C", 0.3333, 0.0, 0.1267], ["C", 0.1667, 0.1667, 0.1267], ["C", 0.3333, 0.5, 0.1267], ["C", 0.5, 0.8333, 0.1267], ["C", 0.5, 0.3333, 0.1267], ["C", 0.6667, 0.6667, 0.1267], ["C", 0.8333, 0.0, 0.1267], ["C", 0.6667, 0.1667, 0.1267], ["C", 0.8333, 0.5, 0.1267], ["C", 0.0, 0.8333, 0.1267], ["C", 0.0, 0.3333, 0.1267], ["Si", 0.1667, 0.6667, 0.1689], ["Si", 0.3333, 0.0, 0.1689], ["Si", 0.1667, 0.1667, 0.1689], ["Si", 0.3333, 0.5, 0.1689], ["Si", 0.5, 0.8333, 0.1689], ["Si", 0.5, 0.3333, 0.1689], ["Si", 0.6667, 0.6667, 0.1689], ["Si", 0.8333, 0.0, 0.1689], ["Si", 0.6667, 0.1667, 0.1689], ["Si", 0.8333, 0.5, 0.1689], ["Si", 0.0, 0.8333, 0.1689], ["Si", 0.0, 0.3333, 0.1689], ["C", 1.0, 0.5, 0.1828], ["C", 0.1667, 0.8333, 0.1828], ["C", 0.0, 0.0, 0.1828], ["C", 0.1667, 0.3333, 0.1828], ["C", 0.3333, 0.6667, 0.1828], ["C", 0.3333, 0.1667, 0.1828], ["C", 0.5, 0.5, 0.1828], ["C", 0.6667, 0.8333, 0.1828], ["C", 0.5, 1.0, 0.1828], ["C", 0.6667, 0.3333, 0.1828], ["C", 0.8333, 0.6667, 0.1828], ["C", 0.8333, 0.1667, 0.1828], ["Si", 1.0, 0.5, 0.2252], ["Si", 0.1667, 0.8333, 0.2252], ["Si", 0.0, 0.0, 0.2252], ["Si", 0.1667, 0.3333, 0.2252], ["Si", 0.3333, 0.6667, 0.2252], ["Si", 0.3333, 0.1667, 0.2252], ["Si", 0.5, 0.5, 0.2252], ["Si", 0.6667, 0.8333, 0.2252], ["Si", 0.5, 1.0, 0.2252], ["Si", 0.6667, 0.3333, 0.2252], ["Si", 0.8333, 0.6667, 0.2252], ["Si", 0.8333, 0.1667, 0.2252], ["C", 0.1667, 0.6667, 0.2393], ["C", 0.3333, 0.0, 0.2393], ["C", 0.1667, 0.1667, 0.2393], ["C", 0.3333, 0.5, 0.2393], ["C", 0.5, 0.8333, 0.2393], ["C", 0.5, 0.3333, 0.2393], ["C", 0.6667, 0.6667, 0.2393], ["C", 0.8333, 0.0, 0.2393], ["C", 0.6667, 0.1667, 0.2393], ["C", 0.8333, 0.5, 0.2393], ["C", 0.0, 0.8333, 0.2393], ["C", 0.0, 0.3333, 0.2393], ["H", 0.1667, 0.6667, 0.2632], ["H", 0.3333, 0.0, 0.2632], ["H", 0.1667, 0.1667, 0.2632], ["H", 0.3333, 0.5, 0.2632], ["H", 0.5, 0.8333, 0.2632], ["H", 0.5, 0.3333, 0.2632], ["H", 0.6667, 0.6667, 0.2632], ["H", 0.8333, 0.0, 0.2632], ["H", 0.6667, 0.1667, 0.2632], ["H", 0.8333, 0.5, 0.2632], ["H", 0.0, 0.8333, 0.2632], ["H", 0.0, 0.3333, 0.2632], ["O", 0.0345, 0.1688, 0.7925], ["Si", 0.2928, 0.0994, 0.8367], ["Si", 0.3883, 0.8335, 0.7769], ["N", 0.4197, 0.011, 0.7632], ["O", 0.7174, 0.3444, 0.9655], ["Si", 0.1976, 0.282, 0.7786], ["O", 0.6826, 0.8119, 0.6484], ["Si", 0.236, 0.8842, 0.8926], ["O", 0.7351, 0.3594, 0.7932], ["N", 0.6237, 0.8829, 0.8636], ["N", 0.8772, 0.1122, 0.7439], ["N", 0.6442, 0.1762, 0.9147], ["N", 0.6472, 0.1998, 0.8439], ["N", 0.0935, 0.1038, 0.704], ["N", 0.9881, 0.7346, 0.8522], ["N", 0.5998, 0.1534, 0.7076], ["Si", 0.1981, 0.4457, 0.7109], ["Si", 0.8377, 0.0062, 0.9479], ["N", 0.4977, 0.3739, 0.8901], ["Al", 0.0244, 0.6589, 0.6712], ["N", 0.8303, 0.1529, 0.9628], ["Si", 0.4431, 0.6916, 0.7289], ["Si", 0.8068, 0.9926, 0.8774], ["N", 0.8013, 0.1973, 0.6525], ["O", 0.3326, 0.9643, 0.9221], ["N", 0.3001, 0.0466, 0.8725], ["O", 0.8177, 0.0096, 0.688], ["Al", 0.5776, 0.3139, 0.7186], ["N", 0.2549, 0.1655, 0.7634], ["Si", 0.9803, 0.2941, 0.7382], ["N", 0.1715, 0.3275, 0.7418], ["O", 0.745, 0.8051, 0.8227], ["N", 0.1835, 0.8196, 0.6529], ["N", 0.4742, 0.5376, 0.8444], ["Si", 0.1101, 0.6251, 0.7436], ["Si", 0.9082, 0.0044, 0.7167], ["N", 0.0115, 0.6599, 0.7159], ["N", 0.2483, 0.2575, 0.9143], ["Si", 0.2924, 0.4002, 0.8414], ["O", 0.9842, 0.5685, 0.8153], ["O", 0.5267, 0.7276, 0.6969], ["N", 0.3937, 0.2747, 0.7067], ["Si", 0.9196, 0.7881, 0.8813], ["N", 0.4986, 0.8501, 0.7462], ["O", 0.7715, 0.6401, 0.7507], ["N", 0.539, 0.0548, 0.9636], ["Si", 0.5948, 0.5288, 0.7564], ["N", 0.3117, 0.4552, 0.684], ["N", 0.8593, 0.6981, 0.9584], ["Si", 0.4636, 0.5877, 0.8081], ["N", 0.61, 0.5994, 0.7902], ["N", 0.2945, 0.7579, 0.882], ["O", 0.3054, 0.1718, 0.9649], ["N", 0.8429, 0.6505, 0.652], ["Si", 0.9715, 0.3289, 0.665], ["N", 0.5226, 0.5057, 0.6538], ["Al", 0.9941, 0.349, 0.8606], ["O", 0.8303, 0.8919, 0.7702], ["N", 0.1856, 0.4529, 0.8593], ["Si", 0.0234, 0.8356, 0.9453], ["O", 0.3628, 0.8908, 0.7015], ["Si", 0.6925, 0.4992, 0.6653], ["Si", 0.8886, 0.553, 0.8496], ["Si", 0.1539, 0.4859, 0.9505], ["O", 0.8304, 0.0161, 0.9129], ["N", 0.4139, 0.6101, 0.9002], ["N", 0.6396, 0.3251, 0.6524], ["Si", 0.7743, 0.163, 0.8319], ["Si", 0.6356, 0.1657, 0.6684], ["O", 0.2985, 0.6318, 0.9633], ["Si", 0.3407, 0.0893, 0.7831], ["N", 0.8566, 0.8205, 0.7051], ["N", 0.1646, 0.3357, 0.9633], ["N", 0.0091, 0.4951, 0.6519], ["N", 0.4386, 0.2071, 0.812], ["Si", 0.9083, 0.4217, 0.7935], ["O", 0.9228, 0.313, 0.8178], ["Si", 0.1093, 0.1302, 0.665], ["Si", 0.4781, 0.7876, 0.8891], ["Si", 0.6001, 0.5229, 0.868], ["O", 0.0171, 0.4898, 0.9656], ["N", 0.8961, 0.4369, 0.8738], ["N", 0.2958, 0.425, 0.8019], ["Si", 0.8481, 0.6607, 0.7179], ["N", 0.0153, 0.0176, 0.9579], ["Si", 0.3245, 0.2194, 0.885], ["Si", 0.3516, 0.8585, 0.6657], ["N", 0.7091, 0.8351, 0.9587], ["Al", 0.4242, 0.4526, 0.9192], ["O", 0.1508, 0.8383, 0.9652], ["N", 0.7354, 0.0339, 0.8056], ["Al", 0.7121, 0.2829, 0.8811], ["N", 0.0574, 0.8335, 0.9082], ["O", 0.4771, 0.5668, 0.7412], ["N", 0.0825, 0.2675, 0.6498], ["Si", 0.7831, 0.7475, 0.7914], ["N", 0.19, 0.7339, 0.7765], ["N", 0.7006, 0.4801, 0.8429], ["Si", 0.4831, 0.9911, 0.7275], ["O", 0.9146, 0.9303, 0.8701], ["N", 0.2883, 0.1975, 0.651], ["Si", 0.7016, 0.6744, 0.9401], ["Si", 0.7024, 0.1995, 0.9505], ["N", 0.8658, 0.156, 0.8623], ["O", 0.9374, 0.754, 0.7929], ["Si", 0.4426, 0.619, 0.6696], ["Si", 0.2389, 0.2048, 0.727], ["N", 0.9838, 0.972, 0.6493], ["Si", 0.6313, 0.8665, 0.8245], ["N", 0.5404, 0.5296, 0.9545], ["N", 0.7087, 0.4994, 0.7023], ["N", 0.7356, 0.6638, 0.8975], ["Si", 0.8266, 0.8758, 0.6701], ["N", 0.4659, 0.7608, 0.8055], ["O", 0.5324, 0.8883, 0.9183], ["N", 0.2161, 0.9604, 0.8104], ["N", 0.3629, 0.703, 0.6517], ["N", 0.9858, 0.436, 0.7595], ["Si", 0.1815, 0.1952, 0.9479], ["Si", 0.0843, 0.774, 0.8073], ["Si", 0.6184, 0.3136, 0.8217], ["Si", 0.498, 0.0136, 0.9274], ["N", 0.2528, 0.6099, 0.7264], ["O", 0.1308, 0.4899, 0.9154], ["O", 0.5598, 0.3661, 0.7544], ["N", 0.5003, 0.0108, 0.6508], ["Si", 0.2458, 0.5742, 0.8881], ["Si", 0.8684, 0.0531, 0.7803], ["N", 0.0149, 0.3531, 0.7024], ["Si", 0.3821, 0.3451, 0.6737], ["N", 0.2534, 0.2295, 0.8505]]}, "definitions": "The barrier for holes is the channel's valence edge less the insulator's, and that for electrons is the insulator's conduction edge less the channel's. By our own rule, the glass's valence edge passes over one filled level for every 20 anions, which in oxides usually puts it 0.2 to 0.7 eV under the highest, and with nitrogen can put it further. Its conduction edge passes over up to as many empty levels that are spread over fewer than ten atoms.", "run_times": ["r²SCAN and HSE06 on the channel's crystal (8 atoms): 8 s on 16 vCPUs (Intel Xeon).", "melt, quench and vibrations of the glass with PET-MAD, 6 runs (127 atoms): 2,326 to 2,972 s each on 4 vCPUs (AMD EPYC).", "r²SCAN relaxation of the glass in the DFT code, 6 runs (127 atoms): 97 to 188 s each on 16 vCPUs (AMD EPYC, Intel Xeon).", "levels of the glass in the DFT code, once with HSE06 and twice with dielectric-dependent PBE0, 6 runs (127 atoms): 137 to 743 s each on 16 vCPUs (AMD EPYC, Intel Xeon).", "melt and quench of the insulator on the channel with PET-MAD, 10 runs (299 atoms): 619 to 1,753 s each on 16 vCPUs (AMD EPYC, Intel Xeon).", "r²SCAN relaxation of the stack in the DFT code, 10 runs (395 atoms): 147 to 484 s each on 16 vCPUs (Intel Xeon)."]}